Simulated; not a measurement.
{"formula": "CuGaTe2", "space_group": "I-42d", "property": "point defect", "of": {"defect": "Mg on Ga's site"}, "method": {"name": "r²SCAN+rVV10 supercell at one k-point, searched from several starting structures in PBEsol, corrected for its size, and set against HSE06's band edges", "program": "VASP 6.6.1, with our DFT code for the band edges and the permittivity, and pydefect 0.10.1 for the correction", "known_error": "Twenty-four acceptors' levels were 0.26 eV from measured ones on average, and mostly too deep; formation energies were 0.5 eV off for Schottky and Frenkel pairs, nearly all in halides, and a like calculation of neutral oxygen vacancies was 0.8 eV off."}, "notes": ["Charges from +1 to −1 were calculated, in a supercell of 48 atoms whose images lie 11.2 Å apart. There, at one mean-value k-point, away from Γ, VASP relaxed six defect structures with PBEsol, and then, with r²SCAN+rVV10, the best at each charge that the defect held. A relaxation stops, often at its first step in the second functional, once it is predicted to gain under 4 meV more in the first or 8 meV in the second, and that gain is counted. One that runs out of steps may have up to 50 meV left. The size correction (after Kumagai and Oba) uses a static permittivity of 13.0 to 13.7 by axis.", "Only the nearest neighbours are listed, so longer bonds may be left out.", "The remaining notes are on the crystal's structure and ground state.", "r²SCAN+rVV10 puts Cu's and Ag's filled d levels too high, so such a compound's gap is typically 0.6 to 1.1 eV too narrow, and can close.", "With spin–orbit coupling a gap in r²SCAN+rVV10 is usually too narrow, so it needn't be nearer the real one than the gap without."], "caution": "The crystal's structure or ground state is in some doubt; see the notes after the results.", "values": {"host_band_gap_eV": 1.39, "stable_charges": [0, -1], "transition_levels": [{"charges": "0/-1", "above_valence_band_eV": 0.03, "below_conduction_band_eV": 1.37, "kind": "shallow acceptor"}], "formation_energy_with_fermi_level_at_valence_band_top_eV": {"0": 0.63, "-1": 0.66}, "formation_energy_with_fermi_level_in_mid_gap_eV": -0.04, "growth_for_these_energies": {"favours_the_defect": "most", "chemical_potentials_from_elements_at_0_K_eV": {"Mg": -1.96, "Ga": -1.02}, "in_equilibrium_with": ["solid Cu₂GaTe₃ from Alexandria", "solid MgTe from the Materials Project"]}}, "structure": {"cell": {"a": 5.998, "c": 11.964}, "sites": [["Cu", "4a", 0, 0, 0], ["Ga", "4b", 0, 0, 0.5], ["Te", "8d", 0.2383, 0.25, 0.125]], "relaxed_in": "r²SCAN+rVV10", "starting_structure": "a calculated one from the Materials Project"}, "ground_state": {"method": "r²SCAN+rVV10", "program": "our DFT code", "energy_above_hull_meV_per_atom": 0, "magnetic_order": "none"}, "notes_on_the_results": {"notes": ["Aligned by the mean electrostatic potential, HSE06's valence-band top lies 0.40 eV below r²SCAN+rVV10's, and its conduction-band bottom 0.21 eV above r²SCAN+rVV10's, whose gap is 0.78 eV with the supercell's settings. These values leave out spin–orbit coupling, which narrows the ground state's gap by 0.19 eV. Unless it is said below, a deep level stays put while those edges move, so its depth changes by that edge's shift.", "The level (0/−1) is shallow: no deeper state of its hole was found by a search that began in PBEsol, and a hydrogen-like model with a calculated band mass of 0.34 free-electron masses binds it by roughly 0.026 eV.", "At a charge of −1, it has 4 Te at 2.72 Å, where Ga had 4 Te at 2.64 Å.", "With the Fermi level less than 0.74 eV below the conduction-band bottom its energy is below zero, so it would form until it had pushed the Fermi level back.", "The remaining notes are on the crystal's structure and ground state.", "Learned potentials relaxed some other structures of this formula and put them higher, and DFT didn't calculate them, so one may still be lower."]}, "run_times": {"this_property": ["Our DFT code, r²SCAN single point, 2 runs (8 atoms): 7 s (75 k-points) and 12 s (200 k-points) on 4 vCPUs (AMD EPYC).", "Our DFT code, r²SCAN single point with band energies, 3 runs (8 atoms): from 9 s (147 k-points, bands at 3 k-points) to 21 s (147 k-points, bands at 70 k-points) on 4 vCPUs (AMD EPYC), summing to 39 s.", "Our DFT code, HSE06 single point with band energies (8 atoms, 75 k-points, bands at 2 k-points): 49 s on 16 vCPUs (AMD EPYC).", "Our DFT code, r²SCAN DFPT Γ-point phonons, permittivity and Born charges with their ground state (8 atoms, 147 k-points, further k-points of its own for the field's response): 54 s on 16 vCPUs (AMD EPYC).", "pydefect, finite-size charge corrections, 5 runs: 2 to 3 s each on 4 vCPUs, summing to 11 s.", "Its runs, timed or not, include those on the perfect crystal, and any on an element, but not those behind its hull of competing phases."]}}